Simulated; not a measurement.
{"formula": "Al(SO4)F", "space_group": "C2/c", "property": "refractive index and optical absorption", "method": {"name": "r²SCAN by independent particles, moved to HSE06's gap, without excitons, local fields, phonons or spin–orbit coupling", "program": "dft", "known_error": "In our tests on 54 crystals with direct gaps over 1.2 eV, it missed the refractive index measured below the gap by 3% on average, while Abbe numbers were about a quarter too high, and absorption near the edge was often only half the measured."}, "notes": ["The onsets share the error of HSE06's gap. In our tests on 19 crystals other than halides to which it gave over 6 eV, HSE06 missed the measured gap, mostly an edge of absorption, by 0.65 eV on average, and was usually too narrow.", "The remaining notes are on the crystal's structure and ground state.", "The gap in r²SCAN is typically 20 to 30% too narrow, by our tests."], "structure": {"cell": {"a": 6.549, "b": 7.651, "c": 6.81, "beta": 116.28}, "sites": [["Al", "4a", 0, 0, 0], ["S", "4e", 0, 0.3356, 0.25], ["O", "8f", 0.0803, 0.2257, 0.1201], ["O", "8f", 0.187, 0.448, 0.3962], ["F", "4e", 0, 0.9234, 0.25]], "relaxed_in": "r²SCAN", "starting_structure": "a calculated one from the Open Quantum Materials Database"}, "values": {"refractive_index_at_long_wavelengths": 1.57, "electronic_permittivity": 2.45, "refractive_index_at_589_nm": 1.57, "birefringence_at_long_wavelengths": 0.004, "birefringence_at_589_nm": 0.004, "abbe_number": 100, "onset_of_direct_absorption_at_1_per_μm_eV": 9.66, "onset_above_band_gap_eV": 1.24, "onset_of_direct_absorption_at_10_per_μm_eV": 10.28, "direct_absorption_at_589_nm_per_μm": 0, "efficiency_of_an_ideal_solar_cell_0.5_μm_thick_by_direct_absorption_percent": 0.0}, "ground_state": {"method": "r²SCAN", "program": "dft", "energy_above_hull_meV_per_atom": 0, "magnetic_order": "none"}, "notes_on_the_results": {"notes": ["Every transition is moved up by 1.23 eV, which makes the least direct gap 8.41 eV, as in HSE06. That is also its band gap.", "The transition across r²SCAN's least direct gap, at Γ, is forbidden or nearly so: its Kane energy 2|p|²/m is under 0.01 eV. The first transition at that point whose mean Kane energy is 1 eV or more lies 1.91 eV higher.", "Direct absorption that is under 1 per μm, but can still matter in a thick piece, begins at the least direct gap of 8.41 eV.", "Some polarisation reaches 1 per μm at 9.61 eV, and at 9.74 eV all of them do, a spread of 0.14 eV. The first polarisation lies nearly perpendicular to the ac plane and the last nearly perpendicular to the ab plane, 89° apart.", "Up to 15 eV, the mean ε₂, smoothed, has peaks of 3.5 at 11.9 eV and 2.9 at 13.8 eV.", "The remaining notes are on the crystal's structure and ground state.", "The crystal's relaxation began in space group P-1 with 14 atoms in the primitive cell, and ended within 0.03 Å of the higher symmetry of space group C2/c."]}, "run_times": {"this_property": ["HSE06 single point with band energies (14 atoms, 45 k-points, bands at 6 k-points): 13 s on 16 vCPUs (AMD EPYC).", "r²SCAN single point with independent-particle optics, 2 runs (14 atoms, 120 k-points): 17 s (1 k-point for the optics, 29 empty bands) and 4.7 min (41 empty bands) on 4 vCPUs (AMD EPYC).", "Together these used 23 vCPU-minutes."]}}